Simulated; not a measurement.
{"fragment": "RuO(MeCp)", "formula": "RuC6H7O", "abbreviations": {"MeCp": "methylcyclopentadienyl, C6H7"}, "face": "Ru(0001)", "about": "Part of a network of reactions for the thermal atomic layer deposition of Ru on itself. The slab was cut from the crystal at rev-vdW-DF2's lattice (a = 2.711, c = 4.276 Å), and is 6.4 Å thick, with its lowest 50% of atoms held. In rev-vdW-DF2's tests of this slab with Cl, CO and an adatom, a finer k-mesh than the energies' moved an energy of adsorption by up to 0.01 eV (0.5%), a wider cell (where the site was the same) by 0.01 eV (0.6%), and more held layers by 0.07 eV (3.3%), where the percentages are of those energies' mean size.", "method": "Plane-wave PAW DFT. rev-vdW-DF2 made the structures and vibrations, from starts that learned potentials proposed, and r²SCAN+rVV10, optB88-vdW and RPBE are single points on those structures. optB88-vdW is close kin to rev-vdW-DF2, so their agreement shows little, and RPBE has no dispersion, so it binds large fragments too weakly. A star marks what is adsorbed. Each fragment is alone in its cell on a clean face, where a film that grows is crowded and rough. Energies are electronic, with no zero-point energy unless they say so. The slab is Ru64, with its lowest 32 atoms held, in a cell of 1.02 nm² by 25 Å, with a dipole correction. Its k-mesh is 2×2 shifted for structures and 3×3 shifted for energies, which are extrapolated from a Gaussian smearing of 0.2 eV. Each energy had a search for lower electronic states. rev-vdW-DF2's also tested for a magnet, and the other methods have spin only where it found one. Free molecules and solids were relaxed in rev-vdW-DF2 too, in cells and meshes of their own, and each method has one cutoff for them and the slab. Atoms count as bonded within 1.22 times the sum of their covalent radii plus 0.1 Å, and hollows of different stacking aren't told apart. Wavenumbers are with the slab held still, so by the reduced mass the stretch of a bond to one of its atoms is too low, by up to about half where that atom is much the lighter.", "search": "The learned potential PET-MAD relaxed 112 starts, which were made by docking it at random sites. It then tried 96 changes to the lowest. Another learned potential relaxed 144 more starts. DFT relaxed 5 of the proposed structures.", "known_errors": ["Against 9 binding energies of H, O and small molecules on Ru, Rh and Ir, derived from measurements, the mean absolute error was 0.33 eV (29% of the mean size) in rev-vdW-DF2, 0.49 (43%) in r²SCAN+rVV10, 0.33 (29%) in optB88-vdW and 0.29 (25%) in RPBE. In rev-vdW-DF2, all of them were too strong. RPBE's error is mostly that of NH₃ and two alkanes, which it binds too weakly or not at all. In rev-vdW-DF2, 7 differences between them of over 0.2 eV (0.61 on average) were 25% off, and 100% had the right sign. So rev-vdW-DF2 missed our pass mark (0.2 eV and 25%, with differences under 50% off and 85% right in sign). Trends between faces are barely tested. No measured case had a halogen, a precursor or a large ligand, or was on Mo or a compound.", "In all 26 whole reactions that were checked against tabulated enthalpies (of metal halides, carbonyls and RuO₄), all four methods put the way from the gaseous precursor to the film too far uphill, by a mean 1.6 to 1.9 eV a molecule (47% to 57% of the mean size). Their spread doesn't show this error, and how it's shared among the steps is unknown.", "A random 75 early fragments were searched again, about three times as hard and from another seed. In rev-vdW-DF2 that found a state over 0.1 eV lower (3% of a mean formation energy) in 6 of them, by at most 0.8 eV. The larger ones among them had had about 50 to 65 starts on PET-MAD, where later ones have 112."], "first_starts_that_became_something_else_on_PET-MAD": {"Ru(MeCp)* + O*": 1, "RuHO(cyclo[C(CH3)CHCCHCH])*": 1}, "formation_energy_eV": {"reaction": "Ru(solid) + 6 CH4(g) + H2O(g) → RuO(MeCp)* + 9.5 H2(g)", "rev-vdW-DF2": 5.33, "r²SCAN+rVV10": 5.86, "optB88-vdW": 5.21, "RPBE": 7.28, "range": "2.07 eV, 35% of their mean size (0.65 eV without RPBE)", "signs": "agree"}, "in_rev-vdW-DF2": {"bonded": "Ru to 4 Ru; O to 3 Ru", "bonds_to_the_slab_Å": {"Ru1–Ru(s)": [2.54, 2.54, 3.05, 3.11], "O15–Ru(s)": [2.04, 2.04, 2.16]}, "own_bonds_Å": {"Ru1–C6": 2.24, "C2–C6": 1.49, "Ru1–C7": 2.21, "C6–C7": 1.44, "Ru1–C9": 2.19, "C7–C9": 1.44, "Ru1–C11": 2.2, "C9–C11": 1.44, "Ru1–C13": 2.21, "C6–C13": 1.44, "C11–C13": 1.43, "Ru1–O15": 2.08}, "bader_charge_e": -0.49, "bader_charges_e": {"Ru1": 0.51, "C2": 0.04, "C6": -0.06, "C7": -0.11, "C9": -0.1, "C11": -0.1, "C13": -0.1, "O15": -0.93}, "work_function_eV": {"clean": 5.3, "with_it": 4.17}, "d_band_centre_of_the_bonded_atoms_when_clean_eV": -1.46, "largest_move_of_a_slab_atom_Å": 0.13, "wavenumbers_cm-1": "31 47 64 67 113 135 174 192 304 339 347 364 381 383 434 557 579 611 789 802 821 847 874 907 961 1010 1011 1023 1039 1216 1219 1325 1348 1365 1371 1426 1435 1456 2925 2984 3018 3117 3126 3134 3147", "poses_and_their_eV_above_it_on_the_structures_mesh": [["Ru to 4 Ru; O to 3 Ru", 0.0], ["Ru to 3 Ru; O to 2 Ru", 0.0], ["Ru to 4 Ru; O to 3 Ru", 0.02]], "structure_Å": "Ru1 0.00 0.00 2.11; C2 2.23 -1.69 3.94; H3 1.68 -2.64 3.88; H4 2.99 -1.68 3.14; H5 2.77 -1.67 4.91; C6 1.33 -0.51 3.84; C7 1.67 0.78 3.32; H8 2.64 1.06 2.91; C9 0.53 1.65 3.44; H10 0.49 2.70 3.16; C11 -0.53 0.89 4.04; H12 -1.53 1.26 4.25; C13 -0.04 -0.43 4.27; H14 -0.62 -1.26 4.67; O15 -1.31 -1.43 1.35; Ru(s) 0.05 -2.31 0.11; Ru(s) -1.42 0.09 0.00; Ru(s) 1.44 0.05 0.01; Ru(s) -0.03 2.34 0.05; Ru(s) -2.78 -2.33 0.06"}, "run_times": ["a search for a fragment's poses with the learned potential PET-MAD (79 atoms): 1,023 s on 16 vCPUs (Intel Xeon).", "relaxations with a learned potential, and not DFT (79 atoms): 25 s on one shared H100.", "rev-vdW-DF2 relaxation of a slab, 6 runs (64 to 79 atoms): 29 to 1,088 s each on 16 vCPUs (AMD EPYC, Intel Xeon).", "rev-vdW-DF2 single point on a slab, with a search for lower electronic states, 4 runs (64 to 79 atoms): 18 to 406 s each on 16 vCPUs (AMD EPYC, Intel Xeon).", "r²SCAN+rVV10 single point on a slab, with a search for lower electronic states, 2 runs (64 to 79 atoms): 115 to 149 s each on 16 vCPUs (AMD EPYC).", "optB88-vdW single point on a slab, with a search for lower electronic states, 2 runs (64 to 79 atoms): 35 to 48 s each on 16 vCPUs (AMD EPYC).", "RPBE single point on a slab, with a search for lower electronic states, 2 runs (64 to 79 atoms): 31 to 62 s each on 16 vCPUs (AMD EPYC, Intel Xeon).", "rev-vdW-DF2 force constants of an adsorbate by finite differences in the DFT code, 3 runs (79 atoms): 507 to 1,224 s each on 16 vCPUs (AMD EPYC, Intel Xeon)."]}